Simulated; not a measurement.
{"formula": "CoCl2·H2O", "space_group": "Pna2_1", "property": "band gap", "method": {"name": "HSE06, without phonons or spin–orbit coupling", "program": "dft", "known_error": "In our tests on 44 magnetic insulators of 3d metals, HSE06 missed the measured gap, mostly an edge of absorption, by 0.7 eV on average, and was usually too wide."}, "notes": ["HSE06's band edges were sought on its k-mesh, at points where the ground state's bands lie at or near their edges, and where its own levels pointed to a narrower gap. So a place that symmetry doesn't fix is usually taken from those bands, and is only rough.", "Excitations within a partly filled d shell can absorb light far below this gap.", "Coordinates of k are in the reciprocal axes of the conventional cell.", "The remaining notes are on the crystal's structure and ground state.", "r²SCAN+U+rVV10 can choose the wrong magnetic order, or give one to a crystal that really has none.", "With a U, an order of the d orbitals can distort a crystal far more than it really does."], "values": {"band_gap_eV": 4.31, "gap_type": "indirect", "valence_top_at": "zone-boundary point k = (0.5, 0, 0)", "conduction_bottom_at": "near k = (0.5, 0, 0.33)", "least_direct_gap_eV": 4.37, "least_direct_gap_at": "zone-boundary point k = (0.5, 0.5, 0)", "sizes_of_the_largest_moments_within_atomic_spheres_μB": {"Co": 2.57}}, "structure": {"cell": {"a": 8.766, "b": 11.14, "c": 3.503}, "sites": [["Co", "4a", 0.179, 0.0206, 0], ["O", "4a", 0.1646, 0.6513, 0.4928], ["H", "4a", 0.0549, 0.6402, 0.5158], ["H", "4a", 0.1899, 0.7362, 0.5119], ["Cl", "4a", 0.0316, 0.1281, 0.4977], ["Cl", "4a", 0.1892, 0.4101, 0.0025]], "relaxed_in": "r²SCAN+U+rVV10 (U = 2.3 eV on Co)", "starting_structure": "a measured one from the Crystallography Open Database"}, "ground_state": {"method": "r²SCAN+U+rVV10", "program": "dft", "energy_above_hull_meV_per_atom": 0, "band_gap_eV": 3.21, "magnetic_order": "antiferromagnetic"}, "notes_on_the_results": {"notes": ["The remaining notes are on the crystal's structure and ground state.", "The crystal's relaxation began in space group Pnma with 24 atoms in the primitive cell, and didn't keep that symmetry."]}, "run_times": {"this_property": ["HSE06 single point with band energies (24 atoms, 24 k-points, bands at 5 k-points, spin-polarised): 2.5 min on 16 vCPUs (AMD EPYC)."]}}